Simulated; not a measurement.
{"formula": "Ag2NiF5", "space_group": "Pbam", "property": "Bader charges", "method": {"name": "r²SCAN+U (U = 2.4 eV on Ni), with Bader's analysis of the density", "program": "our DFT code", "known_error": "In our tests on over 100 crystals, our DFT code's and VASP's mean charges of an element differed by 0.01 e in the median, and by about 0.3 e at most, in perchlorates, where our DFT code's match a calculation with all the electrons."}, "notes": ["Sites are numbered by element in the order of the structure's list, and are given only where an element's atoms differ by 0.05 e or more.", "A Bader charge is not an oxidation state: in a salt it's usually smaller, and in an alloy it also counts how the atoms share the space.", "Our own script averages the atoms' charges, and gives any maximum of the density on a bond between two like atoms of a non-metal or metalloid to those atoms.", "Electrons between the atoms, as in an electride, count as an atom's unless the density has a maximum there.", "The remaining notes are on the crystal's structure and ground state.", "r²SCAN+U can choose the wrong magnetic order, or give one to a crystal that really has none."], "caution": "The crystal's structure or ground state is in some doubt; see the notes after the results.", "values": {"mean_charges_e": {"Ag": 1.05, "Ni": 1.5, "F": -0.72}, "charges_of_unlike_sites_e": {"F1": -0.64, "F2": -0.76, "F3": -0.72}, "mean_basin_volumes_Å3": {"Ag": 15.1, "Ni": 8.8, "F": 11.5}}, "structure": {"cell": {"a": 6.487, "b": 9.491, "c": 3.138}, "sites": [["Ag", "4g", -0.0141, 0.3265, 0], ["Ni", "2b", 0, 0, 0.5], ["F", "2d", 0, 0.5, 0.5], ["F", "4g", 0.1572, 0.9193, 0], ["F", "4h", 0.1558, 0.1828, 0.5]], "relaxed_in": "r²SCAN+U (U = 2.4 eV on Ni)", "starting_structure": "a calculated one from the Alexandria database"}, "ground_state": {"method": "r²SCAN+U", "program": "our DFT code", "energy_above_hull_meV_per_atom": 36, "magnetic_order": "ferromagnetic"}, "notes_on_the_results": {"notes": ["The remaining notes are on the crystal's structure and ground state.", "The crystal comes out as a metal with its U, which suits insulators: a U favours moments, and an order of charges or orbitals that would open a gap can be missed."]}, "run_times": {"this_property": ["Our DFT code, r²SCAN+U single point with Bader charges (16 atoms, 480 k-points, spin-polarised): 59 s on 16 vCPUs (AMD EPYC)."]}}